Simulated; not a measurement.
{"formula": "BaMg2CoGa", "space_group": "P4/mmm", "property": "magnetic moments under pressure", "method": {"name": "r²SCAN, from cells of slightly less and more volume with the shape and atoms relaxed, at 0 K", "program": "dft", "known_error": "In our tests of r²SCAN on three strongly magnetic metals, the net moment's fall with pressure was within 12% of the measured one in two of them, but three times too small in YFe₂, and in 29 crystals whose d ln m/d ln V was 1 or more, another meta-GGA found no magnetic order in half, and typically differed by a factor of two in the rest."}, "notes": ["The remaining notes are on the crystal's structure and ground state.", "r²SCAN puts the magnetic metals Cr, Fe and Co too low in energy beside many of their compounds, so one that has been made can seem unstable, most of all where that element is among its competing phases."], "caution": "The crystal's structure or ground state is in some doubt; see the notes after the results.", "structure": {"cell": {"a": 5.005, "c": 4.737}, "sites": [["Ba", "1a", 0, 0, 0], ["Mg", "2e", 0, 0.5, 0.5], ["Co", "1d", 0.5, 0.5, 0.5], ["Ga", "1c", 0.5, 0.5, 0]], "relaxed_in": "r²SCAN", "starting_structure": "a calculated one from the Alexandria database"}, "values": {"log_moment_slope_with_log_volume": 2.3, "hydrostatic_bulk_modulus_GPa": 44.5}, "ground_state": {"method": "r²SCAN", "program": "dft", "energy_above_hull_meV_per_atom": 140, "magnetic_order": "antiferromagnetic"}, "notes_on_the_results": {"notes": ["With 2% less and more volume (steps of 0.02 in ln V), and the shape and atoms relaxed, in the same magnetic order, the pressure changes by +0.93 and −0.85 GPa, which is a bulk modulus of 44.5 GPa. Each 1% of volume changes a by 0.36% and c by 0.29%.", "The integral of the spin density's size, which is 0.33 μB per atom, changes by −4.74% when squeezed and by +4.45% when stretched, so d ln m/d ln V is 2.30.", "The remaining notes are on the crystal's structure and ground state.", "Only some starts reach its moments, and DFT often gives such a metal moments that the real one lacks, so this one's may not be real."]}, "run_times": {"this_property": ["r²SCAN relaxation in a fixed cell, 5 runs (10 atoms, 7×7×7 k-mesh, spin-polarised, 1 step): 7 to 15 s each on 16 vCPUs, summing to 54 s."]}}